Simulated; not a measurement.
{"formula": "Dy2Au2Sn", "space_group": "P4_2/mnm", "property": "optical response and colour of a metal", "method": {"name": "r²SCAN", "program": "our DFT code", "known_error": "In our tests on 21 metals, its reflectance near 633 nm missed the measured one by 4 percentage points in the median, but by 19 to 28 in copper, TiN and AuAl₂, and in an earlier test by 38 in VN."}, "notes": ["The spectrum is that of independent particles, without local fields or spin–orbit coupling. The free electrons' damping isn't calculated, but taken as 0.1 eV. The transitions between bands are smeared by 0.1 eV, and their lifetimes, which would smooth peaks and dips, are left out.", "A reflectance is a flat surface's at normal incidence, and the colour is that of its mirror reflection in daylight. They and ε are means over polarisations. The film is free-standing and has that mean ε, and the sunlight is AM1.5G. The sphere is far smaller than the wavelength, and a value for a range is a mean over photon energy.", "r²SCAN puts the filled d bands of Au too high, so any transitions from them begin too low, in a true metal by some tenths of an eV. The 4f electrons of Dy are held in the core, so every transition from or to them is missing.", "The lowest plasmon is taken as the first energy at which ε₁ rises through zero with an ε₂ under 2, or under 5 if that zero is sharp. The strongest peak of energy loss can lie far higher. Over 8 eV ε₁ often grazes zero, so the plasmon can be many eV wide, and another zero could have counted. Its energy hasn't been tested against measurement.", "The remaining notes are on the crystal's structure and ground state.", "Dy is calculated as trivalent, with its 4f electrons held in the core, so their moment and levels are left out. Its PAW file is pslibrary's, regenerated with an added f projector that was set by agreement with VASP.", "The ground state's values with spin–orbit coupling are our DFT code's without it, plus the changes that VASP finds in r²SCAN, since our DFT code can't add it with our PAW files that hold 4f electrons in the core."], "caution": "The crystal's structure or ground state is in some doubt; see the notes after the results.", "structure": {"cell": {"a": 7.846, "c": 7.503}, "sites": [["Dy", "4f", 0.1608, 0.1608, 0], ["Dy", "4g", 0.3196, 0.6804, 0], ["Au", "8j", 0.3725, 0.3725, 0.2289], ["Sn", "4d", 0, 0.5, 0.25]], "relaxed_in": "r²SCAN", "starting_structure": "a calculated one from the Materials Project"}, "values": {"unscreened_plasma_energy_of_free_electrons_eV": 3.46, "least_unscreened_plasma_energy_over_polarisations_eV": 2.86, "polarisation_of_plasmon_and_onset": "along c", "lowest_plasmon_eV": 13.67, "interband_onset_eV": null, "reflectance_percent": {"450 nm": 57, "550 nm": 61, "633 nm": 60, "650 nm": 59}, "permittivity_at_633_nm": {"ε1": 0.92, "ε2": 23}, "interband_ε2": {"0.5 eV": 52, "0.75 eV": 52, "1 eV": 41, "1.25 eV": 33, "1.5 eV": 27, "2 eV": 24, "3 eV": 14, "5 eV": 6.1}, "colour_CIELAB": {"L*": 82, "a*": -1, "b*": 3, "C*": 3}, "sunlight_absorbed_by_an_opaque_piece_percent": 38, "daylight_through_a_10_nm_film_percent": 20, "width_of_hyperbolic_range_eV": 0.0, "absorption_of_a_small_sphere_in_water_um2_per_um3": {"400 to 700 nm": 16, "700 to 1350 nm": 4.1}, "mean_interband_ε2_from_800_to_2500_nm": 40}, "ground_state": {"method": "r²SCAN", "program": "our DFT code", "energy_above_hull_meV_per_atom": 40, "magnetic_order_without_4f_moments": "none"}, "notes_on_the_results": {"notes": ["The free electrons' plasma energy is 3.46 eV (2.9 across c and 4.4 along c). The plasmon is given for light polarised along c, where the crystal conducts best. That polarisation's ε₁ first rises through zero at 6.12 eV, but with an ε₂ of 3.8 that is too damped to count as a plasmon. With such a loss a zero counts only if its width is under a fifth of its energy, and this one's width is 3.03 eV. The lowest zero that is sharp, or has little loss, is the plasmon at 13.67 eV.", "For light polarised along c, the ε₂ of the transitions between bands is already over 1 at 0.3 eV, the lowest energy that is looked at, so no onset is given. A clear window, in which it stays under 1 just above the plasmon, is looked for only where the plasmon lies under 5 eV.", "At 633 nm, by axis, ε is 6.5 + 28i across c and −10 + 13i along c. Depending on the polarisation, it reflects 56% across c and 66% along c, a contrast of 10 points.", "The absorption of a small sphere of it in water has no strong, clear peak between 0.5 and 5 eV, but rises to 78 μm² per μm³ by 5 eV. The sphere's plasmon needs ε₁ near −3.5 and a small ε₂.", "From 0.42 eV to 2.12 eV, ε₁ is negative for one polarisation and positive for another, and that is the widest of several such stretches. But to count as hyperbolic it has to be larger in size than ε₂ in both, and no such range is 0.05 eV wide. Within that stretch it comes nearest at 0.68 eV, where ε is 26 + 44i across c and −50 + 70i along c.", "The remaining notes are on the crystal's structure and ground state.", "Learned potentials relaxed some other structures of this formula and put them higher, and DFT didn't calculate them, so one may still be lower."]}, "run_times": {"this_property": ["Our DFT code, r²SCAN single point with independent-particle optics (20 atoms, 128 k-points, 319 bands, k·p interpolation between the k-points): 5.9 min on 4 vCPUs (AMD EPYC)."]}}